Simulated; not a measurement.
{"formula": "BaRh2Si9", "space_group": "C2/c", "property": "band gap under pressure", "method": {"name": "r²SCAN, from cells of slightly less and more volume with the shape and atoms relaxed, at 0 K", "program": "dft", "known_error": "In our tests of r²SCAN on nine mostly stiff crystals without moments, the gap's dE/d ln V was on average 1.0 eV from the measured one and its dE/dP 7 meV per GPa, though a soft crystal's error per GPa can be many times that."}, "notes": ["The remaining notes are on the crystal's structure and ground state.", "In an intermetallic compound, boride, carbide or silicide of a transition metal, the gap in r²SCAN can be too wide as well as too narrow."], "caution": "Some of these results are doubtful; see the notes after them.", "values": {"gap_slope_with_pressure_meV_per_GPa": -1.1, "gap_slope_with_log_volume_eV": 0.13, "least_direct_gap_slope_with_log_volume_eV": -1.14, "hydrostatic_bulk_modulus_GPa": 119}, "structure": {"cell": {"a": 6.235, "b": 21.366, "c": 6.249, "beta": 90.36}, "sites": [["Ba", "4e", 0, 0.1869, 0.25], ["Rh", "4e", 0, 0.569, 0.25], ["Rh", "4e", 0, 0.9318, 0.25], ["Si", "4e", 0, 0.7504, 0.25], ["Si", "8f", 0.0006, 0.3402, 0.5248], ["Si", "8f", 0.1264, 0.0435, 0.1113], ["Si", "8f", 0.128, 0.4555, 0.3889], ["Si", "8f", 0.2267, 0.159, 0.7528]], "relaxed_in": "r²SCAN", "starting_structure": "a calculated one from the Materials Project"}, "ground_state": {"method": "r²SCAN", "program": "dft", "energy_above_hull_meV_per_atom": 11, "band_gap_eV": 0.13, "magnetic_order": "none"}, "notes_on_the_results": {"notes": ["With 1% less and more volume (steps of 0.01 in ln V), and the shape and atoms relaxed, the pressure changes by +1.22 and −1.16 GPa, which is a bulk modulus of 119 GPa. Each 1% of volume changes a by 0.33%, b by 0.35% and c by 0.31%, and the angles too.", "The r²SCAN gap changes by −1 meV when squeezed and by +1 meV when stretched, so dE/d ln V is 0.13 eV and dE/dP is −1.1 meV per GPa.", "The least direct gap changes by +11 meV when squeezed and by −12 meV when stretched, so its dE/d ln V is −1.14 eV and its dE/dP is 9.6 meV per GPa.", "A slope of under 1 eV in the volume is within the method's error, so even its sign is unsure."]}, "run_times": {"this_property": ["r²SCAN relaxation in a fixed cell, 7 runs (24 atoms, 96 k-points): from 15 s (1 step) to 36 s (5 steps) on 16 vCPUs (AMD EPYC), summing to 3.3 min.", "r²SCAN single point with band energies, 3 runs (24 atoms, 60 k-points, bands at 120 k-points): 23 to 27 s each on 16 vCPUs (AMD EPYC), summing to 74 s.", "Together these used 72 vCPU-minutes."]}}